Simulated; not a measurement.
{"formula": "WMo2O8", "space_group": "P-3m1", "property": "surface energy and work function", "of": {"face": "(0 0 0 1)", "termination": "O, with Mo at 1.71 Å beneath it as cut"}, "method": {"name": "r²SCAN+rVV10 on a slab", "program": "dft", "known_error": "In our r²SCAN tests, work functions were 0.2 eV too low on average and up to 0.7 (37 faces of 16 crystals), and five elements' mean surface energies within 21% of measurement; compounds' are untested."}, "notes": ["The surface stress is rough: in our test on one face of a metal, it went from 0.8 to 1.9 N/m with the mesh and the thickness.", "Layers, chains or molecules can stay where the learned potential left them, with forces under the limit, so the outer atoms' moves are unsure.", "The cut isn't flat, but goes round some atoms.", "The cut breaks no bond between nearest neighbours.", "The slab's atoms weren't shaken in DFT, so any distortion that orders the orbitals at the face may have been missed. In our tests with a U on six faces whose ions have a choice of orbitals, shaking lowered two surface energies, by 12 and 23%.", "The slab is bare and stoichiometric. A learned potential (PET-OMat) chose its cut and starting positions, from which r²SCAN+rVV10 relaxed it. A reconstruction may have been missed, and no other thickness was tried.", "The values leave out spin–orbit coupling."], "values": {"surface_energy_J_per_m2": 0.3, "cleavage_energy_meV_per_A2": 37.7, "work_function_eV": 5.86, "tensile_surface_stress_averaged_over_directions_N_per_m": -0.3, "outer_atoms_move_out_from_slab_middle_A": {"O": 0.0}}, "structure": {"cell": {"a": 5.637, "c": 6.023}, "sites": [["W", "1a", 0, 0, 0], ["Mo", "2d", "1/3", "2/3", 0.2988], ["O", "2d", "1/3", "2/3", 0.5831], ["O", "6i", 0.1619, 0.8381, 0.1824]], "relaxed_in": "r²SCAN+rVV10", "starting_structure": "a calculated one from the Open Quantum Materials Database", "slab": {"atoms": 22, "thickness_A": 12.0, "surface_cell": {"a": 5.64, "b": 5.64, "gamma": 120.0}}}, "ground_state": {"method": "r²SCAN+rVV10", "program": "dft", "energy_above_hull_meV_per_atom": 135, "magnetic_order": "none"}, "notes_on_the_results": {"notes": ["In r²SCAN+U+rVV10 (U = 3 eV on W and 2.7 eV on Mo) the crystal has a gap of 0.21 eV. Here it's relaxed and cut without the U, which our slabs keep only for closed shells, or for magnets with a clear gap. The slab's d or f electrons may still have settled in other orbitals than the crystal's, which isn't checked directly."]}, "run_times": {"this_property": ["The learned potential PET-OMat, first guess at the structure, which DFT may not use (11 atoms): 10 s on 4 vCPUs (AMD EPYC).", "The learned potential PET-OMat, screening and relaxations of candidate slabs (at most 112 atoms, 12 faces): 3.5 min on 16 vCPUs (Intel Xeon).", "r²SCAN+rVV10 relaxation in a fixed cell (22 atoms, 49 k-points, cell with vacuum, 6 steps): 14 s on 16 vCPUs (AMD EPYC).", "r²SCAN+rVV10 single point, 2 runs: 7 s (11 atoms, 1,100 k-points) and 10 s (22 atoms, 100 k-points, cell with vacuum) on 16 vCPUs (AMD EPYC).", "Together these used 64 vCPU-minutes."]}}